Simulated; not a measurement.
{"formula": "Sc4PdIn12", "space_group": "Im-3m", "property": "relaxed structure and formation energy", "method": {"name": "r²SCAN", "program": "dft", "known_error": "On alloys and other crystals with few anions or none in our tests, it missed measured formation enthalpies by 0.05 eV per atom and volumes by 1.5% on average. Its competing phases and elements may have used any of our builds. Put on one zero, their energies agreed within 0.13 meV per atom in nine of ten, but about one magnetic run in fifty ended in another state."}, "notes": ["A learned potential took the relaxation's first steps, and DFT finished it. No distortion of lower symmetry was looked for, except any that an order of spins or orbitals brings, so the crystal may be unstable against one.", "The hull is built from a list of measured and predicted phases of these elements, in the same method. Most of those were relaxed by a learned potential and then loosely by DFT, which in a few left the potential's cell as it was.", "In our tests the cohesive energies of 22 transition metals missed by 0.4 eV per atom on average, and a compound carries its elements' errors in proportion.", "The states at the Fermi level are averaged over about 0.1 eV.", "A label such as In1 counts that element's sites, in the structure's order.", "The formation energy is relative to hcp Sc (ferromagnetic in r²SCAN, unlike the real metal; the moments lower that metal by about 40 meV per Sc atom), fcc Pd (ferromagnetic in r²SCAN, unlike the real metal; the moments lower that metal by about 10 meV per Pd atom) and tetragonal In.", "Our list of phases has no other structure of this formula, so none was compared."], "structure": {"cell": {"a": 9.174}, "sites": [["Sc", "8c", 0.25, 0.25, 0.25], ["Pd", "2a", 0, 0, 0], ["In", "12d", 0.25, 0, 0.5], ["In", "12e", 0.2838, 0, 0]], "relaxed_in": "r²SCAN", "before_relaxation": {"source": "a guess, made by putting other elements into a known structure and scaling its cell", "space_group": "Im-3m", "cell": {"a": 9.129}, "sites": [["Sc", "8c", 0.25, 0.25, 0.25], ["Pd", "2a", 0, 0, 0], ["In", "12d", 0.25, 0, 0.5], ["In", "12e", 0.285, 0, 0]]}}, "values": {"formation_energy_eV_per_atom": -0.367, "energy_above_hull_meV_per_atom": 79, "cohesive_energy_eV_per_atom": 3.25, "band_gap_eV": 0.0, "states_at_fermi_level_per_eV_per_atom": 0.31, "unenhanced_sommerfeld_coefficient_mJ_per_K2_per_mol_of_atoms": 0.73, "density_g_per_cm3": 7.16, "volume_Å3_per_atom": 22.71, "magnetic_order": "none", "dimensions_of_bonding": 3, "is_polar": false, "nearest_neighbours_Å": {"Pd–In": 2.6, "In–In": 3.03, "Sc–In": 3.24}, "neighbours": {"Sc": "12 In (6 at 3.24 and 6 at 3.26 Å) [cuboctahedron]", "Pd": "6 In at 2.60 Å [octahedron]", "In1": "8 In (4 at 3.03 and 4 at 3.24 Å) and 4 Sc at 3.24 Å [cuboctahedron]", "In2": "1 Pd at 2.60 Å, 4 In at 3.03 Å and 4 Sc at 3.26 Å"}, "shortest_distances_of_other_pairs_Å": {"Sc–Pd": 3.97}, "lowest_mixture_of_other_formulas": [{"formula": "ScIn3", "space_group": "Pm-3m", "share_of_atoms": 0.745, "formation_energy_eV_per_atom": -0.396, "structure_is_from": "the Materials Project"}, {"formula": "ScPdIn2", "space_group": "I4mm", "share_of_atoms": 0.157, "formation_energy_eV_per_atom": -0.673, "structure_is_by_analogy": true}, {"formula": "ScPd2In7", "space_group": "I4/mmm", "share_of_atoms": 0.098, "formation_energy_eV_per_atom": -0.462, "structure_is_by_analogy": true}], "energy_above_that_mixture_meV_per_atom": 79}, "notes_on_the_results": {"notes": ["No lower state came from starting with parallel or opposed spins."]}, "run_times": {"relaxation_and_ground_state": ["The learned potential PET-MAD, first guess at the structure, which DFT may not use (17 atoms): 11 s on 4 vCPUs (Intel Xeon).", "r²SCAN single point, 6 runs (17 atoms): from 9 s (5×5×5 k-mesh, light settings) to 38 s (3×3×3 k-mesh, spin-polarised) on 4 vCPUs, summing to 2.3 min.", "r²SCAN single point, 3 runs (spin-polarised, light settings): from 21 s (17 atoms, 5×5×5 k-mesh) to 37 s (34 atoms, 54 k-points) on 16 vCPUs, summing to 82 s.", "r²SCAN relaxation (17 atoms, 5×5×5 k-mesh, 3 steps): 5 s on 16 vCPUs (AMD EPYC).", "r²SCAN single point with band energies, 4 runs (17 atoms, 5×5×5 k-mesh): from 8 s (bands at 39 k-points) to 18 s (bands at 66 k-points) on 16 vCPUs, summing to 58 s.", "Together these used 49 vCPU-minutes."]}}